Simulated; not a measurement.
{"formula": "ZrIn2", "space_group": "I4_1/amd", "property": "vacancy", "of": {"defect": "In vacancy", "site": ["In", "8e", 0, 0.25, 0.1246], "charge": 0}, "method": {"name": "r²SCAN supercell, relaxed in a fixed cell", "program": "dft", "known_error": "In 25 pure metals the vacancy's energy was 0.3 eV from the measured one on average and up to 1.1 eV off; no alloy or metallic compound was checked, and of magnetic compounds only two oxides, whose O vacancies were 0.3 and 0.9 eV too high."}, "notes": ["It is in a supercell of 60 atoms that repeats every 9.9 Å.", "In the compound the chemical potential of In is at most its element's, and wherever it is lower, the vacancy costs less by as much.", "An element's sites are numbered in the order in which the structure lists them."], "structure": {"origin_choice": 2, "cell": {"a": 4.406, "c": 27.369}, "sites": [["Zr", "8e", 0, 0.25, 0.2979], ["In", "8e", 0, 0.25, 0.1246], ["In", "8e", 0, 0.25, 0.787]], "relaxed_in": "r²SCAN", "starting_structure": "a calculated one from the Materials Project"}, "values": {"formation_energy_with_its_atom_put_in_its_element_eV": 0.9, "the_same_with_no_atom_moved_eV": 1.29, "element_as": "tetragonal In (space group I4/mmm)", "change_of_net_moment_muB": 0.0}, "ground_state": {"method": "r²SCAN", "program": "dft", "energy_above_hull_meV_per_atom": 0, "magnetic_order": "none"}, "notes_on_the_results": {"notes": ["Of the sites that DFT relaxed, the cheapest is In1.", "Relaxing moves the nearest atoms: 4 Zr by 0.06 Å outwards on average; 8 In by 0.09 to 0.20 Å inwards.", "A learned potential (PET-OMat) gave DFT its first guesses, and found no other low minimum by pushing the atoms around this vacancy. Also relaxed: In2, 0.71 eV higher (its largest move is In's 0.26 Å). That comparison is only on the relaxation's coarser k-points."]}, "run_times": {"this_property": ["The learned potential PET-OMat, relaxations of a supercell with a vacancy (59 atoms, 2 defect positions): 26 s on 16 vCPUs (AMD EPYC).", "r²SCAN relaxation in a fixed cell, 3 runs (12 k-points): from 45 s (60 atoms, 4 steps) to 61 s (59 atoms, 5 steps) on 16 vCPUs (AMD EPYC), summing to 2.7 min.", "r²SCAN single point, 8 runs: from 32 s (59 atoms, 12 k-points) to 4.3 min (59 atoms, 120 k-points) on 16 vCPUs (AMD EPYC), summing to 12 min.", "r²SCAN single point (12 atoms, 60 k-points): 26 s on 4 vCPUs (AMD EPYC).", "Together these used 4.1 vCPU-hours.", "Its runs, timed or not, include those on the perfect crystal, but not any shared ones behind its element's energy."]}}